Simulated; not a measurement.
{"formula": "Sr2CoSnO6", "space_group": "P4/mmm", "property": "altermagnetism and spin splitting", "method": {"name": "r²SCAN+U (U = 2.3 eV on Co)", "program": "dft", "known_error": "Its classing of a given order agreed with a second analysis for all 137 antiferromagnets in our tests, so it is as sure as the calculated order and structure."}, "notes": ["The values leave out spin–orbit coupling.", "The remaining notes are on the crystal's structure and ground state.", "r²SCAN+U can choose the wrong magnetic order, or give one to a crystal that really has none."], "caution": "The crystal's structure or ground state is in some doubt; see the notes after the results.", "structure": {"cell": {"a": 3.998, "c": 7.757}, "sites": [["Sr", "2g", 0, 0, 0.2279], ["Co", "1c", 0.5, 0.5, 0], ["Sn", "1d", 0.5, 0.5, 0.5], ["O", "2e", 0, 0.5, 0.5], ["O", "2f", 0, 0.5, 0], ["O", "2h", 0.5, 0.5, 0.2344]], "relaxed_in": "r²SCAN+U (U = 2.3 eV on Co)", "starting_structure": "a calculated one from the Alexandria database"}, "values": {"is_altermagnet": false, "largest_spin_moment_within_a_sphere_μB": 2.48}, "ground_state": {"method": "r²SCAN+U", "program": "dft", "energy_above_hull_meV_per_atom": 74, "magnetic_order": "antiferromagnetic"}, "notes_on_the_results": {"notes": ["In the calculated order, spins are opposed in 1/4 of the Co–Co pairs at 4.00 Å and in half at 5.65 Å. The real crystal's pattern can be another.", "It isn't an altermagnet, since a translation takes one spin's atoms to the other's, which makes the two spins' bands the same at every k-point. None of the orders that were searched is one.", "The remaining notes are on the crystal's structure and ground state.", "In its magnetic order, a distortion shifts atoms by up to 0.01 Å, which is averaged out in the structure that is given.", "The crystal comes out as a metal with its U, which suits insulators: a U favours moments, and an order of charges or orbitals that would open a gap can be missed."]}}